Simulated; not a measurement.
{"property": "capture of carriers at a defect's level", "host": "wurtzite ZnO", "formula": "ZnO", "space_group": "P6_3mc", "defect": "F on a site of O next to In on a site of Zn", "symbol": "F_O–In_Zn", "level": "(+1/0)", "series": ["Capture at the levels of F_O–In_Zn in wurtzite ZnO", "Capture at the (+1/0) level of F_O in wurtzite ZnO, alone and with a neighbouring defect", "Capture at the (+1/0) level of In_Zn in wurtzite ZnO, alone and with a neighbouring defect"], "method": "Every value is calculated by DFT, and not measured, in our plane-wave PAW DFT code. Each is under its method's name: the screened hybrid HSE06; DD-r²SCAN, which is r²SCAN with a share of 1/ε∞ = 0.229 of unscreened exact exchange; the middle-range hybrid HISS; or plain r²SCAN, whose gap is too narrow. The cell has 140 sites, on r²SCAN's lattice, with one mean-value k-point and smooth cutoffs centred on 510 eV (HSE06 and HISS) and 570 eV (DD-r²SCAN and r²SCAN). Each charge's start came from a search of many sites, shapes and spins in r²SCAN and HSE06, on an earlier build. HSE06 relaxed those starts. To find two states that a downhill path joins, one charge's structure is then given the other charge and relaxed. Each method relaxed both states at those spins, and followed each along the line through the minima, with closed shells kept unpolarised. Lower electronic states were searched for at both minima's structures, and not at the other points. The points take a looser SCF tolerance than the default, which moved a test's energy by under 0.2 meV. Where the carrier leaves its orbital on the defect, the difference of the two curves is extended as a straight line. Levels have Kumagai and Oba's correction (Phys. Rev. B 89, 195205), and count from that method's own band edges. The ions beyond the cell are added, as a second vibration that a point charge displaces, to the relaxation energies, Huang–Rhys factors, light, barriers and cross-sections. Cross-sections follow Alkauskas, Yan and Van de Walle (Phys. Rev. B 90, 075202), on each method's anharmonic curves. All take HSE06's electron–phonon coupling with the bands within 26 meV of the edge, uncorrected for the cell's charge, and a point charge's Sommerfeld factor at HSE06's harmonic mean mass. That analysis is by our own code. There is no spin–orbit coupling, dispersion term, vibrational entropy or narrowing of the gap by vibrations.", "lab_check": {"result": "This kind missed most of the marks that were set before it was compared with measurements. Only its levels passed. The figures are HSE06's, mostly for Si, Ge and GaN, and no gate oxide or silicon nitride was checked.", "levels": "Passed in HSE06 and DD-r²SCAN, and missed in the other two. 55 of 57 were found, and missed by 0.13 eV on average (10% of the gap), and by up to 0.67. DD-r²SCAN's missed by 0.13, HISS's by 0.18 and r²SCAN's by 0.28. Differences within a host missed by 0.14 eV, which is 90% of their mean size, though those over 0.2 eV had the right sign in 93% of pairs. The only three in oxides (Ga₂O₃ and ZnO) were all about 0.4 eV too shallow (34 to 71% of their depth). HSE06's gaps of GaN and AlN are 8% too narrow, and the other hybrids' 5 to 16% too wide. Oxides' gaps may be further off.", "relaxation_energies": "Missed. 20 were too large by 0.17 eV on average (53% of the measured mean), as an offset and not a factor, and the other hybrids' were larger still. In GaN about 0.07 eV of that comes from how the measured ones are defined. Changes within a host were good to 28%, and those over 0.1 eV had the right sign in 96% of pairs. Ten phonon energies were 37% too low, largely as they leave out the ions beyond the cell.", "light": "Missed. All 16 energies were too low, by 0.45 eV on average (17%; DD-r²SCAN's missed by 12% and HISS's by 11%) and by up to 1.3 in ZnO, though changes over 0.2 eV within a host all had the right sign. Ten widths in GaN were within 11% on average, but their order was unreliable.", "cross_sections": "Missed badly. 30 of 44 got a value. The 16 that release under three times their relaxation energy were off by a median factor of 10, and by up to 10⁵. The other 14 were off by a median factor of about 6,000, and by up to 10¹⁰ or more, nearly all too low, as were all 7 at attractive centres.", "barriers": "Missed. The cross-sections' own had a value for only 11, which missed by 0.02 eV on average, or as much as their size. Of the 16 classical barriers on the curves, 8 were under 0.1 eV, and the rest were 0.12 to 2.3 eV. So a high barrier or a small cross-section here doesn't show that the real capture is slow."}, "known_error": "A random sample, of 69 levels of 25 defects, was repeated in HSE06 in a cell about twice as large, at one k-point. In gaps over 2 eV the levels moved by 0.3% of the gap on average, the relaxation energies by 1.5% of their mean and the barriers by 5% of theirs. In narrower gaps those were 1.3%, 7% and 27%, the last mostly in a few cases. Cross-sections typically moved under twofold, but at worst by over 10⁵ (in Ge). By the later, fuller set of those repeats, about one in nine distances between the minima, and one in seven Huang–Rhys factors, moved by 10% or more. Searching 26 crossings in all coordinates changed their barriers by about 20% of their mean, and lowered 5 by over 0.1 eV. In a small cell, VASP's HSE06 repeated 172 sums of the two relaxation energies to 0.3% of their mean in the wider gaps, and to 0.5% in the narrower. In one more it ended in another electronic state, and was 55% higher. A barrier that rests on an extended curve is rough. Searching 61 defects again, with three times the random moves, found a lower state at 7 of their 183 stable charges (4%).", "definitions": "Q is the mass-weighted distance along the straight line from the higher charge's minimum (x = 0) to the lower's (x = 1). A charge's relaxation energy is its energy at the other's structure above its own minimum. Its phonon energy is from the cell's curvature along Q about that minimum, and its Huang–Rhys factor counts the phonons in its relaxation. A barrier on the curves is the least classical energy at which the two states meet, with the carrier at its band's edge. Tunnelling or a crossing off the line can make a real activation energy far lower, and a repulsive centre's field adds to it. Marcus's is (released − λ)²/4λ, for the mean relaxation energy λ, where the two are within twofold. A capture is inverted if it releases more than the final charge's relaxation energy. Light's energies are vertical ones, between the level and that band's edge. They're given where they lie in the gap and both charges keep the carrier on the defect, and don't show that it glows. A width is at half height, for a Gaussian. It takes one vibration along the line for all those in the cell, and so is narrower than they would give wherever soft and stiff ones both take part. A cross-section is for direct capture by many phonons alone, into one final structure, and is the coefficient over √(3kT/m), with the density-of-states mass. It leaves out capture through excited or hydrogen-like states, other vibrations, Auger capture and light, so a real one can be far larger. The carrier is taken to be in its band, though many oxides trap holes by themselves. A host's atom between the sites, with an empty site beside it, has sometimes just swung aside by about 1 Å, with its bonds whole. A small v is a vacancy.", "notes_with_values_in_HSE06_unless_they_name_another_method": ["Some of these results are doubtful; see the notes after them."], "band_gap_eV": {"HSE06": 2.54, "DD-r²SCAN": 3.35, "HISS": 3.46, "r²SCAN": 1.26}, "level_above_valence_band_eV": {"HSE06": 2.34, "DD-r²SCAN": 2.78, "HISS": 2.93}, "distance_between_the_minima_u½Å": {"HSE06": 6.1, "DD-r²SCAN": 4.35, "HISS": 4.11}, "longest_move_of_an_atom_Å": {"HSE06": 0.92, "DD-r²SCAN": 0.67, "HISS": 0.62}, "part_of_each_relaxation_energy_from_ions_beyond_the_cell_eV": 0.21, "states": [{"charge": 1, "net_spin_μB": 1, "structure_in_HSE06": "One F lies on a 4-fold site of O, with 3 Zn at 2.18 to 2.23 Å and 1 In at 2.20 Å. One In lies on a 4-fold site of Zn, with 3 O at 2.05 to 2.06 Å and 1 F at 2.20 Å. Those two atoms are 2.20 Å apart.", "relaxation_energy_eV": {"HSE06": 0.98, "DD-r²SCAN": 1.0, "HISS": 1.08}, "phonon_energy_meV": {"HSE06": 13, "DD-r²SCAN": 14, "HISS": 18}, "Huang_Rhys_factor": {"HSE06": 62.0, "DD-r²SCAN": 59.0, "HISS": 51.0}}, {"charge": 0, "net_spin_μB": 0, "structure_in_HSE06": "One F lies between the sites, with 3 Zn at 2.02 to 2.06 Å and 2 O at 2.59 Å. One In lies on a 4-fold site of Zn, with 3 O at 2.17 to 2.18 Å and 1 F at 2.80 Å. A 4-fold site of O is empty, 1.10 Å from the F and 1.70 Å from the In. Those two atoms are 2.80 Å apart.", "relaxation_is_a_rough_one_from_an_extended_curve_in": "HSE06, DD-r²SCAN and HISS", "relaxation_energy_eV": {"HSE06": 0.94, "DD-r²SCAN": 0.7, "HISS": 0.79}, "phonon_energy_meV": {"HSE06": 19, "DD-r²SCAN": 20, "HISS": 21}, "Huang_Rhys_factor": {"HSE06": 42.0, "DD-r²SCAN": 28.0, "HISS": 30.0}}], "electron_capture": {"reaction": "F_O–In_Zn(+1) + e⁻ → F_O–In_Zn(0)", "centre": "attractive", "energy_released_eV": {"HSE06": 0.2, "DD-r²SCAN": 0.57, "HISS": 0.53}, "barrier_rests_on_an_extended_curve_in": "HSE06 and DD-r²SCAN", "barrier_on_the_curves_eV": {"DD-r²SCAN": 0.01, "HISS": 0.03}, "Marcus's_barrier_eV": {"HSE06": 0.15, "DD-r²SCAN": 0.02, "HISS": 0.04}, "absorbed_light_that_frees_the_carrier_eV": {"HSE06": 1.18, "DD-r²SCAN": 1.58, "HISS": 1.61}, "direct_multiphonon_cross_section_at_300_K_cm²": {"HSE06": 4.6e-14}, "in_HSE06": {"coupling_eV_per_u½Å": 0.17, "coupling_taken_at": "F_O–In_Zn(0)", "Sommerfeld_factor_at_300_K": 8.9, "coefficient_at_300_K_cm³_per_s": 1.1e-06, "cross_section_cm²": {"150 K": 5.7e-15, "450 K": 9.5e-14}, "its_activation_energy_near_300_K_eV": 0.06}}, "hole_capture": {"reaction": "F_O–In_Zn(0) + h⁺ → F_O–In_Zn(+1)", "centre": "neutral", "energy_released_eV": {"HSE06": 2.34, "DD-r²SCAN": 2.78, "HISS": 2.93}, "Marcus's_barrier_eV": {"HSE06": 0.5, "DD-r²SCAN": 1.09, "HISS": 1.06}, "emitted_light_eV": {"HSE06": 1.36, "DD-r²SCAN": 1.77, "HISS": 1.85}, "its_width_at_0_K_eV": {"HSE06": 0.41, "DD-r²SCAN": 0.42, "HISS": 0.43}, "direct_multiphonon_cross_section_at_300_K_cm²": {"HSE06": 6.7e-22}, "in_HSE06": {"coupling_eV_per_u½Å": 0.0099, "coupling_taken_at": "F_O–In_Zn(0)", "Sommerfeld_factor_at_300_K": 1.0, "coefficient_at_300_K_cm³_per_s": 6e-15, "cross_section_cm²": {"150 K": 1.7e-23, "450 K": 1.1e-20}, "its_activation_energy_near_300_K_eV": 0.17}}, "agreement_between_methods": {"the_level_lies": {"in the gap's upper half": "HSE06, DD-r²SCAN and HISS"}, "the_lower_barrier_on_the_curves_is": {"the electron's": "HSE06, DD-r²SCAN and HISS"}, "the_electron's_capture_is": {"not inverted": "HSE06, DD-r²SCAN and HISS"}, "the_hole's_capture_is": {"inverted": "HSE06, DD-r²SCAN and HISS"}, "range_of_λ_among_the_hybrids_as_percent_of_its_mean": 12}, "atoms_in_HSE06": {"orbital_that_takes_the_carrier": "By Löwdin's projections at x = 0.5 and one k-point, which can make like atoms differ, it has 33% on In1 (mostly s) and 5% on O3 (mostly p), and 13% on the half of the atoms that is furthest from the defect.", "bonds_and_near_distances_that_change_most_Å_from_+1_to_0": ["F1–In1 2.198 → 2.802", "Zn3–F1 2.226 → 2.023", "Zn1–F1 2.180 → 2.053", "Zn2–F1 2.180 → 2.056", "O1–In1 2.048 → 2.166", "O2–In1 2.048 → 2.166"], "columns": "atom | place at x = 0, in Å from the defect's middle | move to x = 1, in Å | moments at x = 0 and 1, in μB | Bader charges likewise", "nearest_atoms": ["F1 | 0.00 1.04 -0.34 | 0.00 0.82 -0.41 | 0.03 0.00 | -0.83 -0.83", "In1 | 0.00 -1.04 0.34 | 0.00 0.32 -0.02 | 0.15 0.00 | 1.73 1.01", "O1 | -1.70 -1.96 -0.33 | 0.06 -0.02 0.04 | 0.04 0.00 | -1.29 -1.31", "O2 | 1.71 -1.96 -0.33 | -0.05 -0.03 0.04 | 0.04 0.00 | -1.29 -1.31", "O3 | 0.00 -0.98 2.40 | 0.00 -0.07 0.07 | 0.04 0.00 | -1.30 -1.31", "Zn1 | -1.82 1.97 0.42 | 0.11 -0.06 -0.03 | 0.02 0.00 | 1.30 1.28", "Zn2 | 1.82 1.97 0.42 | -0.11 -0.07 -0.03 | 0.02 0.00 | 1.30 1.27", "Zn3 | 0.00 0.91 -2.56 | 0.00 -0.01 0.04 | 0.02 0.00 | 1.30 1.30"]}, "curves_in_HSE06": {"columns": "x | Q in u½Å | the cell's energy in eV above its own minimum, of F_O–In_Zn(+1) | of F_O–In_Zn(0). Brackets mark a point that the curve leaves out, as one charge's electrons are changing their state there or before it, and a dash one that wasn't obtained.", "points": ["-0.87 | -5.33 | 2.665 | (3.200)", "-0.71 | -4.36 | 1.450 | (1.983)", "-0.57 | -3.45 | 0.740 | (1.267)", "-0.33 | -1.99 | 0.162 | (0.661)", "0.00 | 0.00 | 0.000 | (0.421)", "0.12 | 0.76 | 0.005 | (0.390)", "0.25 | 1.53 | 0.016 | (0.354)", "0.38 | 2.29 | 0.040 | (0.301)", "0.50 | 3.05 | 0.094 | 0.232", "0.62 | 3.81 | 0.188 | 0.153", "0.75 | 4.58 | 0.331 | 0.078", "0.88 | 5.34 | 0.526 | 0.022", "1.00 | 6.10 | 0.776 | 0.000", "1.32 | 8.08 | 1.700 | 0.196", "1.55 | 9.48 | 2.602 | 0.622", "1.81 | 11.03 | (3.811) | 1.407", "2.08 | 12.67 | – | 2.620"]}, "host_crystal": {"primitive_cell_Å": ["3.2354 0.0000 0.0000", "-1.6177 2.8020 0.0000", "0.0000 0.0000 5.2115"], "supercell_matrix": [[2, 4, -1], [1, -3, -1], [-4, -3, -1]], "nearest_image_Å": 12.4, "means_over_directions_in_r²SCAN": {"optical_permittivity": 4.36, "static_permittivity": 9.08, "mean_longitudinal_optical_phonon_meV": 70}, "masses_of_one_band_and_valley_in_HSE06": {"electron": {"density_of_states": 0.25, "harmonic_mean": 0.25}, "hole": {"density_of_states": 1.7, "harmonic_mean": 0.7}}}, "notes_on_the_results": {"notes_with_values_in_HSE06_unless_they_name_another_method": ["F_O–In_Zn(+1) is never the lowest charge (a negative U), by at least 0.09 eV: +2 and 0 are equal at 2.44 eV from the valence band's edge.", "In F_O–In_Zn(0), F has left its site.", "In the search for starts this pair at +1 and 0 lay above its separated parts at every Fermi level, so there it isn't bound, and would last only while they can't move.", "In HSE06, DD-r²SCAN and HISS an atom moves by over 0.6 Å, so one straight vibration describes the change only roughly.", "In DD-r²SCAN and HISS an atom ended over 0.25 Å from its start, so the values are for another structure than HSE06's.", "In r²SCAN a carrier spread over the cell on relaxing, so there are no values."]}, "run_times": ["HSE06 relaxation and search for lower electronic states in our DFT code, 3 runs (140 atoms): 20 to 36 s each on one H100.", "HSE06 in our DFT code: both charges' relaxations, the points of both curves, and the searches for lower electronic states (140 atoms): 196 s on one H100.", "HSE06 relaxation of the perfect supercell, and band edges in the primitive cell, in our DFT code (140 atoms): 13 s on one H200.", "HSE06 electron–phonon couplings with the band edges in our DFT code (140 atoms): 50 s on one H100.", "DD-r²SCAN in our DFT code: both charges' relaxations, the points of both curves, and the searches for lower electronic states (140 atoms): 295 s on one H100.", "DD-r²SCAN relaxation of the perfect supercell, and band edges in the primitive cell, in our DFT code (140 atoms): 16 s on one H100.", "HISS in our DFT code: both charges' relaxations, the points of both curves, and the searches for lower electronic states (140 atoms): 216 s on one H100.", "HISS relaxation of the perfect supercell, and band edges in the primitive cell, in our DFT code (140 atoms): 26 s on one H200.", "r²SCAN in our DFT code: both charges' relaxations, the points of both curves, and the searches for lower electronic states (140 atoms): 725 s on 32 vCPUs (Intel Xeon 6975P-C).", "r²SCAN relaxation of the perfect supercell, and band edges in the primitive cell, in our DFT code (140 atoms): 19 s on 32 vCPUs (AMD EPYC 9755)."]}